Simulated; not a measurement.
{"step": "Al(Me-amd)Cl* → Al(Me-amd)* + Cl*", "abbreviations": {"Me-amd": "N,N'-dimethylacetamidinate, C4H9N2"}, "face": "NiAl(100)", "about": "Part of a network of reactions for the thermal atomic layer deposition of NiAl on itself. The slab was cut from the crystal at rev-vdW-DF2's lattice (a = 2.881 Å), and is 8.6 Å thick, with its lowest 57% of atoms held and Al outermost. In rev-vdW-DF2 its surface energy is 26% above that of the lowest face that was tried, (110), at chemical potentials midway between those of the film's equilibria with its two neighbouring solids. In rev-vdW-DF2's tests of this slab with Cl, CO and an adatom, a finer k-mesh than the energies' moved an energy of adsorption by up to 0.02 eV (1.4%), a wider cell (where the site was the same) by 0.007 eV (0.4%), and more held layers by 0.03 eV (1.9%), where the percentages are of those energies' mean size.", "method": "Plane-wave PAW DFT in our DFT code. rev-vdW-DF2 made the structures and vibrations, from starts that learned potentials proposed, and r²SCAN+rVV10, optB88-vdW and RPBE are single points on those structures. optB88-vdW is close kin to rev-vdW-DF2, so their agreement shows little, and RPBE has no dispersion, so it binds large fragments too weakly. A star marks what is adsorbed. Each fragment is alone in its cell on a clean face, where a film that grows is crowded and rough. Energies are electronic, with no zero-point energy unless they say so. The slab is Al48Ni36, with its lowest 48 atoms held, in a cell of 1.00 nm² by 25 Å, with a dipole correction. Its k-mesh is 2×2 shifted for structures and 3×3 shifted for energies, which are extrapolated from a Gaussian smearing of 0.2 eV. Each energy had a search for lower electronic states. rev-vdW-DF2's also tested for a magnet, and the other methods have spin only where it found one. Wavenumbers are with the slab held still, so by the reduced mass the stretch of a bond to one of its atoms is too low, by up to about half where that atom is much the lighter. Reactants and products are each at their lowest found, and apart, from runs that aren't among those timed here. Atoms count as bonded within 1.22 times the sum of their covalent radii plus 0.1 Å, and hollows of different stacking aren't told apart.", "search": "The learned potential PET-MAD began 18 scans and 40 guesses with the bonds half made, and refined the lowest, which it also tried at 24 other places. Another learned potential climbed from 32 copies of the lowest tops. DFT tried 2 of the lowest paths, and a lower one may exist. Moves between sites and conformers are taken to be faster than the step. One calculator jumped between all these structures, which is the likely cause of any warning on its trajectory's energy.", "known_errors": ["Against 15 barriers of small molecules on Ru, Rh, Ir and NiAl, derived from measurements (three are those of functionals that match molecular beams, one of them RPBE), the mean absolute error was 0.41 eV (46% of the mean size) in rev-vdW-DF2, 0.50 (55%) in r²SCAN+rVV10, 0.35 (39%) in optB88-vdW and 0.16 (18%) in RPBE. On average rev-vdW-DF2 put the 7 from the gas 0.56 eV (77%) too low, the 5 splittings on the surface 0.29 eV (31%) too low and the 3 recombinations 0.28 eV (22%) too high. In rev-vdW-DF2, 29 differences between them of over 0.2 eV (0.87 on average) were 58% off, and 86% had the right sign. So rev-vdW-DF2 missed our pass mark (0.2 eV and 25%, with differences under 50% off and 85% right in sign). RPBE met it. Trends between faces are barely tested. No measured case had a halogen, a precursor or a large ligand, or was on Mo or a silicide.", "In all 26 whole reactions that were checked against tabulated enthalpies (of metal halides, carbonyls and RuO₄), all four methods put the way from the gaseous precursor to the film too far uphill, by a mean 1.6 to 1.9 eV a molecule (47% to 57% of the mean size). Their spread doesn't show this error, and how it's shared among the steps is unknown.", "A random 162 steps were searched again on PET-MAD alone, about three times as hard and from another seed. In rev-vdW-DF2 its top was over 0.1 eV lower (about 14% of a typical barrier) in 24, and that much higher in 11. Only 10 of the lower ones were converged saddles that lead to the products, and those were at most 0.5 eV lower.", "As a test of the program alone, VASP made r²SCAN+rVV10 single points on the same structures for 1099 steps of smaller fragments without spin. Its barriers differed from our DFT code's by a mean 0.004 eV (0.6% of their mean size), and by at most 0.03."], "outcome": "The top is a saddle that was converged on DFT's forces, with a negative curvature along its mode. DFT relaxations from its two sides gave the structures before and after it. Those could stop at 0.05 eV/Å, so either may be a shelf and no true minimum.", "top_above_the_reactants_eV": {"rev-vdW-DF2": 0.79, "r²SCAN+rVV10": 0.93, "optB88-vdW": 0.87, "RPBE": 1.03, "range": "0.24 eV, 27% of their mean size (0.14 eV without RPBE)"}, "reaction_energy_eV": {"rev-vdW-DF2": 0.02, "r²SCAN+rVV10": 0.02, "optB88-vdW": 0.1, "RPBE": 0.24, "range": "0.22 eV, of values near zero (0.08 eV without RPBE)", "signs": "too near zero to tell"}, "rates": {"about": "By transition-state theory, at kT/h over the highest in free energy of the top and the two sides, with no tunnelling, diffusion or count of equivalent paths. Where two fragments meet, a constant is per site, and is to be multiplied by both coverages. The adsorbate's atoms vibrate harmonically on a rigid slab, with imaginary modes and those under 50 cm⁻¹ raised to that, which understates the entropy of what is loosely bound.", "°C": [200, 300, 400], "forward": {"rev-vdW-DF2_zero_point_change_to_the_top_eV": -0.04, "rev-vdW-DF2_prefactor_over_the_top_at_300_°C_per_s": "2.4e+12", "log10_rate_constant_per_s": {"rev-vdW-DF2": [4.4, 5.8, 6.8], "r²SCAN+rVV10": [2.9, 4.6, 5.7], "optB88-vdW": [3.4, 5.0, 6.1], "RPBE": [1.7, 3.6, 4.9], "range": [2.7, 2.2, 1.9], "range_without_RPBE": [1.5, 1.2, 1.1]}}, "backward": {"rev-vdW-DF2_zero_point_change_to_the_top_eV": -0.01, "rev-vdW-DF2_prefactor_over_the_top_at_300_°C_per_s": "3.5e+12", "log10_rate_constant_per_s": {"rev-vdW-DF2": [4.5, 5.9, 6.9], "r²SCAN+rVV10": [2.9, 4.6, 5.8], "optB88-vdW": [4.4, 5.8, 6.8], "RPBE": [4.1, 5.6, 6.7], "range": [1.6, 1.3, 1.1], "range_without_RPBE": [1.6, 1.3, 1.1]}}}, "in_rev-vdW-DF2": {"apart": {"Al(Me-amd)Cl*": "Al to 3 Al; N to 1 Al (×2); C to 1 Al", "Al(Me-amd)*": "Al to 4 Al; N to 1 Al; C to 1 Al; N to 2 Al", "Cl*": "Cl to 2 Al"}, "along_the_path": {"before": {"eV_against_the_top_on_the_structures_mesh": -0.18, "parting_Al1–Cl17_Å": 2.28, "bonded": "Al to 4 Al and 1 Ni; N to 2 Al; C to 1 Al; N to 1 Al; Cl to 1 Al"}, "top": {"eV_against_the_top_on_the_structures_mesh": 0.0, "parting_Al1–Cl17_Å": 3.13, "bonded": "Al to 4 Al; N to 2 Al; C to 1 Al; N to 1 Al; Cl to 1 Al"}, "after": {"eV_against_the_top_on_the_structures_mesh": -0.53, "parting_Al1–Cl17_Å": 4.52, "bonded": "Al to 4 Al; N to 2 Al; C to 1 Al; N to 1 Al; Cl to 1 Al"}}, "at_the_top": {"bonds_to_the_slab_Å": {"Al1–Al(s)": [2.66, 2.73, 2.74, 2.89], "N6–Al(s)": [1.95, 2.14], "C7–Al(s)": [2.13], "N12–Al(s)": [2.0], "Cl17–Al(s)": [2.28]}, "own_bonds_Å": {"C2–N6": 1.48, "N6–C7": 1.51, "C7–C8": 1.53, "Al1–N12": 2.01, "C7–N12": 1.53, "N12–C13": 1.48}, "bader_charge_e": -2.74, "bader_charges_e": {"Al1": 0.52, "C2": 0.29, "N6": -1.46, "C7": -0.03, "C8": 0.02, "N12": -1.5, "C13": 0.28, "Cl17": -0.85}, "work_function_eV": {"clean": 4.22, "with_it": 3.74}, "largest_move_of_a_slab_atom_Å": 0.22, "wavenumbers_cm-1": "40i 70 121 123 142 167 190 203 222 239 260 263 293 303 322 333 362 372 407 488 536 638 720 768 989 1005 1022 1057 1065 1085 1095 1134 1156 1351 1385 1388 1417 1423 1430 1436 1449 1458 2882 2892 2912 2957 2958 2977 2978 2985 3013", "structure_Å": "Al1 0.00 0.00 1.85; C2 -3.17 -1.28 2.70; H3 -3.90 -0.51 2.39; H4 -3.71 -2.05 3.28; H5 -2.42 -0.80 3.34; N6 -2.55 -1.85 1.48; C7 -1.41 -2.81 1.75; C8 -1.68 -3.63 3.00; H9 -1.69 -3.04 3.93; H10 -2.66 -4.13 2.90; H11 -0.93 -4.43 3.12; N12 -0.10 -2.01 1.83; C13 0.93 -2.63 2.69; H14 0.63 -2.61 3.75; H15 1.13 -3.68 2.40; H16 1.87 -2.06 2.59; Cl17 -0.88 2.98 2.19; Al(s) -2.07 -0.29 0.09; Al(s) 0.41 -1.87 -0.10; Al(s) -0.57 2.21 0.07; Al(s) 1.95 0.59 0.15; Al(s) -3.60 -2.52 -0.02; Al(s) -1.25 -4.07 0.03"}}, "run_times": ["a search for a fragment's poses with the learned potential PET-MAD (101 atoms): 778 s on 16 vCPUs (Intel Xeon).", "a search for a step's saddles with the learned potential PET-MAD (101 atoms): 1,215 s on 16 vCPUs (Intel Xeon).", "rev-vdW-DF2 search for a saddle and its ends in our DFT code, with the learned potential PET-MAD choosing the steps (101 atoms): 1,386 s on 16 vCPUs (Intel Xeon).", "rev-vdW-DF2 relaxation of a slab in our DFT code (84 atoms): 53 s on 16 vCPUs (Intel Xeon).", "rev-vdW-DF2 single point on a slab in our DFT code, with a search for lower electronic states, 3 runs (84 to 101 atoms): 25 to 516 s each on 16 vCPUs (AMD EPYC, Intel Xeon).", "r²SCAN+rVV10 single point on a slab in our DFT code, with a search for lower electronic states, 2 runs (84 to 101 atoms): 166 to 214 s each on 16 vCPUs (AMD EPYC, Intel Xeon).", "optB88-vdW single point on a slab in our DFT code, with a search for lower electronic states, 2 runs (84 to 101 atoms): 37 to 113 s each on 16 vCPUs (AMD EPYC, Intel Xeon).", "RPBE single point on a slab in our DFT code, with a search for lower electronic states, 2 runs (84 to 101 atoms): 58 to 60 s each on 16 vCPUs (Intel Xeon).", "searches for saddles and their ends with a learned potential, and not DFT (101 atoms): 32 s on one shared H100.", "rev-vdW-DF2 force constants of an adsorbate by finite differences in our DFT code, 3 runs (101 atoms): 350 to 1,166 s each on 16 vCPUs (AMD EPYC, Intel Xeon)."]}